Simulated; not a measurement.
{"formula": "MgSiO3", "space_group": "R-3", "property": "relaxed structure and ground state", "method": {"name": "r²SCAN0", "program": "dft", "in_general": "The crystal is relaxed with density functional theory in a plane-wave PAW code, using r²SCAN0, a hybrid of r²SCAN with a quarter of exact exchange, with spin. DFT starts from a learned potential's guess (PET-MAD or PET-OMat) where that lies near the starting structure, and from the starting structure too where the guess goes far. A few collinear magnetic orders are tried wherever a moment survives, and the relaxation keeps the starting symmetry unless such an order lowers it. All this is at 0 K, for perfectly ordered crystals, without zero-point energy, spin–orbit coupling, a Hubbard U or long-range dispersion forces. Here r²SCAN relaxes each crystal first and searches its magnetic orders. r²SCAN0 then relaxes it again on a coarser k-mesh, and its energy is corrected to the usual mesh by the change that r²SCAN shows between the two. In HSE06, where we tested it, that leaves an error of about 2 meV per atom in an insulator, and up to 20 in a metal. Where both functionals give a crystal no moments and a gap of over 0.15 eV, and r²SCAN shows that the coarser mesh displaces its structure, that is corrected in the same way."}, "structure": {"cell": {"a": 4.697, "c": 13.472}, "sites": [["Mg", "6c", 0, 0, 0.1406], ["Si", "6c", 0, 0, 0.3421], ["O", "18f", 0.0112, 0.3806, 0.9265]], "relaxed_in": "r²SCAN0", "starting_structure": "a calculated one from the Materials Project", "before_relaxation": {"space_group": "R-3", "cell": {"a": 4.787, "c": 13.729}, "sites": [["Mg", "6c", 0, 0, 0.1396], ["Si", "6c", 0, 0, 0.3421], ["O", "18f", 0.0114, 0.3815, 0.9265]]}}, "values": {"volume_Å3_per_atom": 8.58, "density_g_per_cm3": 3.89, "formation_energy_eV_per_atom": -3.025, "band_gap_eV": 9.76, "least_direct_gap_eV": 9.86, "magnetic_order": "none"}, "notes_on_the_results": {"notes": ["Relaxed MgSiO₃: space group R-3, 10 atoms in the primitive cell, 8.58 Å³ per atom, 3.89 g/cm³", "Neighbours: Mg has 6 O (3 at 1.98 and 3 at 2.15 Å) [MgO₆ octahedron, angles 70 to 101°]. Si has 6 O (3 at 1.75 and 3 at 1.81 Å) [SiO₆ octahedron, angles 80 to 97°]. O has 2 Si at 1.75 and 1.81 Å and 2 Mg at 1.98 and 2.15 Å. The shortest Mg–Si distance is 2.71 Å, Si–Si 2.72 Å and Mg–Mg 2.80 Å.", "Formation energy: −3.025 eV per atom, from hcp Mg (space group P6_3/mmc), Si (space group Fd-3m) and O₂ molecules.", "Magnetism: no moments.", "r²SCAN had relaxed the crystal to 8.76 Å³ per atom.", "Band gap (r²SCAN0): 9.76 eV, indirect, from a point near k = (0.08, 0.18, 0.07) to Γ. The least direct gap is 9.86 eV, at Γ. On this structure r²SCAN's gap is 7.39 eV, and its least direct gap is 7.50 eV. Here k is in the reciprocal axes of the conventional cell."]}, "run_times": {"this_calculation": ["r²SCAN single point, 4 runs (10 atoms): from 4 s (100 k-points, spin-polarised) to 6 s (448 k-points) on 4 vCPUs (Intel Xeon), summing to 20 s.", "r²SCAN relaxation (10 atoms, 100 k-points, 5 steps): 5 s on 4 vCPUs (Intel Xeon).", "r²SCAN0 relaxation (10 atoms, 50 k-points, 6 steps): 14 s on 16 vCPUs (AMD EPYC).", "r²SCAN single point with band energies, 3 runs (10 atoms, 100 k-points): from 4 s (bands at 42 k-points) to 6 s (bands at 139 k-points) on 4 vCPUs, summing to 15 s.", "r²SCAN0 single point with band energies (10 atoms, 4×4×4 k-mesh, bands at 1 k-point): 12 s on 16 vCPUs (AMD EPYC).", "Together these used 9.6 vCPU-minutes."]}}